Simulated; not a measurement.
{"formula": "CoSi", "space_group": "Pm-3m", "property": "phonon spectrum", "method": {"name": "harmonic phonons by finite displacements in r²SCAN", "program": "The DFT code for the forces and phonopy 4.13 for the interpolation, with our own scripts for the force constants and sums", "known_error": "In our tests on crystals that r²SCAN makes magnetic metals, the highest optical frequency at Γ, without any longitudinal shift, was typically 4% from the measured one and at worst 19% (12 crystals), but it gave a stable ferromagnet (hcp Co) a large imaginary mode in two programs."}, "notes": ["The force constants are from frozen waves at 10 distinct wavevectors, on a superlattice that is at least 11 Å across.", "The electrons are smeared by 0.15 eV, which weakens any anomaly that comes from the Fermi surface.", "The sums over the modes are given whether or not the crystal survives to each temperature, and leave out anharmonicity, thermal expansion, the electrons' part and the spins' part.", "The k-points can move a metal's low modes far: in our tests a denser mesh raised one by half in one metal, and made a large imaginary one real in another.", "The spectrum is that of this magnetic state, and weak moments that the real metal lacks could hide an instability.", "An instability that the Fermi surface causes between the calculated wavevectors could be missed, as could a weak one to a uniform strain.", "The Debye temperature is that of a Debye spectrum with the same mean frequency, and can lie far from the usual one, which rests on the sound waves.", "The dispersion's lines are in the reciprocal axes of the conventional cell, and run from Γ up to the wave that doubles the primitive cell. A point with * is interpolated, which is least sure for the lowest branches, and can make a real mode imaginary.", "The remaining notes are on the crystal's structure and ground state.", "A real form can lie above another if it is made at high pressure or temperature. DFT can also misrank two forms, as r²SCAN puts rutile above anatase, and hcp Co above bcc.", "r²SCAN puts the magnetic metals Cr, Fe and Co too low in energy beside many of their compounds, so one that has been made can seem unstable, most of all where that element is among its competing phases.", "r²SCAN can give a metal moments that are too large, or that the real one lacks, and can choose the wrong order."], "caution": "The crystal's structure or ground state is in some doubt; see the notes after the results.", "structure": {"cell": {"a": 2.763}, "sites": [["Co", "1a", 0, 0, 0], ["Si", "1b", 0.5, 0.5, 0.5]], "relaxed_in": "r²SCAN", "starting_structure": "a calculated one from the Materials Project"}, "values": {"has_imaginary_modes": false, "highest_frequency_cm-1": 421, "optical_frequencies_at_gamma_cm-1": [290, 290, 290], "frequencies_at_zone_boundary_cm-1": {"X": [168, 168, 271, 288, 288, 421], "M": [202, 202, 207, 270, 373, 373], "R": [245, 245, 245, 320, 320, 320]}, "dispersion_cm-1": {"(ζ, 0, 0)": {"ζ = 0": [0, 0, 0, 290, 290, 290], "ζ = 1/8*": [57, 57, 98, 292, 292, 317], "ζ = 1/4": [110, 110, 184, 293, 293, 370], "ζ = 3/8*": [151, 151, 247, 290, 290, 409], "ζ = 1/2": [168, 168, 271, 288, 288, 421]}, "(ζ, ζ, 0)": {"ζ = 0": [0, 0, 0, 290, 290, 290], "ζ = 1/8*": [72, 81, 137, 292, 303, 330], "ζ = 1/4": [137, 154, 233, 287, 335, 371], "ζ = 3/8*": [184, 196, 245, 276, 362, 368], "ζ = 1/2": [202, 202, 207, 270, 373, 373]}, "(ζ, ζ, ζ)": {"ζ = 0": [0, 0, 0, 290, 290, 290], "ζ = 1/8*": [91, 91, 164, 304, 304, 338], "ζ = 1/4": [165, 165, 247, 325, 325, 359], "ζ = 3/8*": [220, 220, 232, 326, 326, 342], "ζ = 1/2": [245, 245, 245, 320, 320, 320]}}, "density_of_states": {"bin_width_cm-1": 25, "percent_of_modes": [0, 0, 1, 1, 2, 4, 7, 11, 12, 12, 2, 12, 10, 10, 12, 4, 1]}, "mean_frequency_cm-1": 263, "mean_frequency_by_element_cm-1": {"Co": 215, "Si": 311}, "debye_temperature_of_the_mean_frequency_K": 504, "widest_gap_cm-1": 0, "zero_point_energy_meV_per_atom": 48.8, "vibrational_free_energy_meV_per_atom": {"50 K": 49, "100 K": 48, "200 K": 38, "298 K": 20, "600 K": -78, "1000 K": -264}, "vibrational_entropy_J_per_K_mol_atoms": {"50 K": 0.6, "100 K": 4.2, "200 K": 14.1, "298 K": 22.1, "600 K": 38.3, "1000 K": 50.8}, "isochoric_heat_capacity_J_per_K_mol_atoms": {"50 K": 2.0, "100 K": 9.4, "200 K": 18.5, "298 K": 21.7, "600 K": 24.1, "1000 K": 24.6}, "isochoric_specific_heat_at_298_K_J_per_g_K": 0.498, "mean_on_site_force_constant_N_per_m": {"Co": 174, "Si": 166}, "rms_displacement_along_one_axis_at_298_K_Å": {"Co": 0.064, "Si": 0.065}, "rms_displacement_along_one_axis_at_0_K_Å": {"Co": 0.038, "Si": 0.046}}, "measured": ["Measured on CoSi (P213): Debye temperature 510 K (calorimetric).", "Measured on CoSi (P213): Debye temperature 625 K (single crystal, from elastic constants, from measured low-temperature elastic constants).", "Measured on CoSi (P213): heat capacity 43.6 J/(mol K) (298 K).", "Measured on CoSi (P213): heat capacity 10.6 cal/(mol K) (293 K).", "Measured on CoSi (P213): heat capacity 22.2 J/(K·mol of atoms) (293 K).", "Measured on CoSi (P213): highest zone-centre phonon 420 cm⁻¹ (single crystal, infrared reflectivity).", "Measured on CoSi (B20 cubic, P213): highest zone-centre phonon 423.4 cm⁻¹ (single crystal, 40 K, inelastic neutron scattering).", "Measured on CoSi (P213): standard entropy 10.3 cal/(mol K), or 21.5 J/(K·mol of atoms) (single crystal, 298 K).", "Measured on CoSi (P213): standard entropy 10.3 cal/(mol K) (single crystal, 298 K).", "Measured on CoSi (P213): standard entropy 42.7 J/(mol K) (298 K)."], "ground_state": {"method": "r²SCAN", "program": "dft", "energy_above_hull_meV_per_atom": 154, "magnetic_order": "ferromagnetic"}, "notes_on_the_results": {"notes": ["The zone's boundary is listed only where a wave doubles the cell. The softest mode there has 100% of its kinetic energy on Co, and moves the atoms mostly across the wavevector. Co moves furthest.", "The spectrum has no gap wider than 6 cm⁻¹.", "The forces are those of its calculated ferromagnetic order at 0 K.", "The remaining notes are on the crystal's structure and ground state.", "The crystal lies 154 meV per atom above another structure of this formula, a measured one (COD 1010036) in space group P2_13."]}, "run_times": {"this_property": ["r²SCAN single point (2 atoms, 24×24×24 k-mesh, spin-polarised): 12 s on 4 vCPUs (AMD EPYC).", "r²SCAN single point, 11 runs (spin-polarised): from 31 s (4 atoms, 6,912 k-points) to 3.0 min (8 atoms, 3,456 k-points) on 16 vCPUs (AMD EPYC), summing to 15 min.", "phonopy, phonon spectrum and thermal properties from given force constants (2 atoms): 2 s on 4 vCPUs (AMD EPYC).", "phonopy, phonon density of states from given force constants (2 atoms): 2 s on 4 vCPUs (AMD EPYC).", "phonopy, phonon dispersion from given force constants (2 atoms): 2 s on 4 vCPUs (AMD EPYC).", "Together these used 4.1 vCPU-hours."]}}